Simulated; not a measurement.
{"formula": "Sc5RuAl4", "space_group": "P4/mmm", "property": "Mössbauer parameters", "of": {"nucleus": "99Ru"}, "method": {"name": "r²SCAN", "program": "dft", "known_error": "In our tests its isomer shifts missed 11 measured ones by 0.06 mm/s on average, of a range of 1.9."}, "notes": ["The parameters are for atoms at rest. Velocities are for the γ ray of 89.4 keV. The coupling is eQVzz, for the excited level's tabulated quadrupole moment Q of +231 mb (Stone, IAEA, INDC(NDS)-0833, 2021).", "The isomer shift is against Ru metal, from the density at the nucleus by a straight line that is fitted to the measured shifts of 11 sites. Four of those are complex ions, which we calculated in salts of our own choice. We haven't compared this nucleus's calculated couplings with measured ones."], "values": {"sites": {"Ru": {"isomer_shift_mm_per_s": -0.09, "quadrupole_coupling_mm_per_s": 0.03, "Vzz_1e21_V_per_m2": 0.42, "asymmetry": 0, "Vzz_axis": "along c"}}}, "structure": {"cell": {"a": 3.321, "c": 16.874}, "sites": [["Sc", "1a", 0, 0, 0], ["Sc", "2g", 0, 0, 0.2061], ["Sc", "2g", 0, 0, 0.4117], ["Ru", "1d", 0.5, 0.5, 0.5], ["Al", "2h", 0.5, 0.5, 0.103], ["Al", "2h", 0.5, 0.5, 0.3094]], "relaxed_in": "r²SCAN", "starting_structure": "a calculated one from the Alexandria database"}, "ground_state": {"method": "r²SCAN", "program": "dft", "energy_above_hull_meV_per_atom": 6, "magnetic_order": "none"}, "notes_on_the_results": {"notes": ["By Löwdin's projections, Ru's d orbitals hold 7.50 electrons, and dxy + dx²−y² − (dxz + dyz)/2 − dz² is +0.03, with z along the axis of Vzz. These counts move charge from anions to cations, so they compare only between sites with like neighbours, and to about 0.03 electron. A positive imbalance makes Vzz more positive, but uneven p orbitals, which aren't counted, often outweigh it."]}, "run_times": {"this_property": ["r²SCAN single point with electric field gradients (10 atoms, 2,166 k-points): 13 s on 16 vCPUs (AMD EPYC).", "r²SCAN single point with electric field gradients (10 atoms, 1,024 k-points): 22 s on 4 vCPUs (AMD EPYC).", "r²SCAN single point (10 atoms, 484 k-points): 17 s on 4 vCPUs (AMD EPYC).", "Together these used 6.1 vCPU-minutes."]}}